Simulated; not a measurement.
{"formula": "FeRhPt14", "space_group": "Amm2", "property": "plasma frequency and Fermi velocity", "method": {"name": "r²SCAN", "program": "The DFT code and BoltzTraP2 26.3.1", "known_error": "In our tests on 28 metals, its plasma frequencies missed the measured ones by 13% in the median and were mostly too high, most of all in the magnets Fe and FeSn, at 1.7 and 2.6 times the measured."}, "notes": ["BoltzTraP2 interpolated the bands from 7515 irreducible k-points. The sums over the Fermi surface are at 300 K, without spin–orbit coupling. The plasma frequency is Drude's, unscreened. All electrons are taken to have one mean free path λ, which isn't calculated. Correlations that make electrons heavier are left out.", "These are the figures of the magnetic order that is given, and can change much with that order.", "The remaining notes are on the crystal's structure and ground state.", "r²SCAN puts the magnetic metals Cr, Fe and Co too low in energy beside many of their compounds, so one that has been made can seem unstable, most of all where that element is among its competing phases.", "The magnetic orders were compared without spin–orbit coupling, which is strong on Rh, and can change which is lowest.", "r²SCAN can give a metal moments that are too large, or that the real one lacks, and can choose the wrong order."], "values": {"plasma_frequency_eV": 4.95, "rms_fermi_velocity_1e5_m_per_s": 3.43, "resistivity_times_mean_free_path_1e-16_ohm_m2": 7.95, "lowest_plasma_frequency_eV": 3.83, "highest_plasma_frequency_eV": 5.49, "resistivity_times_mean_free_path_along_best_axis_1e-16_ohm_m2": 6.83, "resistivity_times_mean_free_path_along_worst_axis_1e-16_ohm_m2": 11.4, "spin_polarisation_of_current_percent": 6}, "structure": {"cell": {"a": 9.154, "b": 5.521, "c": 9.579}, "sites": [["Fe", "2a", 0, 0, 0], ["Rh", "2a", 0, 0, 0.499], ["Pt", "2b", 0.5, 0, 0.1659], ["Pt", "2b", 0.5, 0, 0.6662], ["Pt", "4c", 0.2437, 0, 0.8355], ["Pt", "4c", 0.2476, 0, 0.3346], ["Pt", "4d", 0, 0.2488, 0.2513], ["Pt", "4e", 0.5, 0.2497, 0.9163], ["Pt", "8f", 0.2416, 0.2487, 0.0827]], "relaxed_in": "r²SCAN", "starting_structure": "a calculated one from the Alexandria database"}, "ground_state": {"method": "r²SCAN", "program": "dft", "energy_above_hull_meV_per_atom": 48, "magnetic_order": "ferromagnetic"}, "notes_on_the_results": {"notes": ["The plasma frequency is 5.49 eV along b, 5.37 along c and 3.83 along a, with a root mean square of 4.95.", "The resistivity times λ is 6.83 × 10⁻¹⁶ Ω m² along b, 7.00 along c and 11.4 along a, with a harmonic mean of 7.95.", "The mean plasma frequency is 3.60 eV for the majority spin and 3.40 eV for the minority spin, which add in squares. In these sums the two spins have 0.61 and 0.60 states per eV and atom, with root-mean-square velocities of 3.52 and 3.34 × 10⁵ m/s. With one relaxation time, the current's spin polarisation is 6%, in favour of the majority spin."]}, "run_times": {"this_property": ["r²SCAN single point with band energies, 58 runs (16 atoms, 1,008 k-points, spin-polarised): from 96 s (bands at 160 k-points) to 8.1 min (bands at 259 k-points) on 16 vCPUs, summing to 4.4 h.", "BoltzTraP2, band interpolation and Boltzmann transport, 5 runs (16 atoms): from 21 s (45 bands, 65 irreducible k-points) to 95 s (46 bands, 2,778 irreducible k-points) on 4 vCPUs (AMD EPYC), summing to 3.2 min.", "BoltzTraP2, band interpolation and Boltzmann transport (16 atoms, 46 bands, 7,515 irreducible k-points): 4.8 min on 32 vCPUs (AMD EPYC).", "Together these used 73 vCPU-hours."]}}